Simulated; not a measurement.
{"formula": "Mg3ZnO4", "space_group": "Pm-3m", "property": "point defect", "of": {"defect": "Li on Mg's site"}, "method": {"name": "HSE06 supercell at one k-point, with the atoms held where r²SCAN left them after a search in PBEsol, and corrected for its size", "program": "VASP 6.6.1, with our DFT code for the band gap and the permittivities, and pydefect 0.10.1 for the correction", "known_error": "Only two deep acceptors' levels were checked, which were 0.06 and 0.13 eV deeper than measured."}, "notes": ["Charges from +1 to −1 were calculated, in a supercell of 96 atoms whose images lie 10.3 Å apart. There, at one mean-value k-point, away from Γ, VASP relaxed nine defect structures with PBEsol, and then, with r²SCAN, the best at each charge that the defect held. A relaxation stops, often at its first step in the second functional, once it is predicted to gain under 4 meV more in the first or 8 meV in the second, and that gain is counted. One that runs out of steps may have up to 50 meV left. The size correction (after Kumagai and Oba) uses a static permittivity of 12.3.", "Only the nearest neighbours are listed, so longer bonds may be left out.", "The remaining notes are on the crystal's structure and ground state.", "The gap in r²SCAN is typically 20 to 30% too narrow, by our tests."], "caution": "Some of these results are doubtful; see the notes after them.", "structure": {"cell": {"a": 4.223}, "sites": [["Mg", "3c", 0, 0.5, 0.5], ["Zn", "1a", 0, 0, 0], ["O", "1b", 0.5, 0.5, 0.5], ["O", "3d", 0.5, 0, 0]], "relaxed_in": "r²SCAN", "starting_structure": "a calculated one from the Materials Project"}, "values": {"host_band_gap_eV": 4.2, "stable_charges": [0, -1], "transition_levels": [{"charges": "0/-1", "above_valence_band_eV": 0.09, "below_conduction_band_eV": 4.12, "kind": "shallow acceptor"}]}, "ground_state": {"method": "r²SCAN", "program": "our DFT code", "energy_above_hull_meV_per_atom": 22, "magnetic_order": "none"}, "notes_on_the_results": {"notes": ["VASP then ran HSE06 on two of the defect's structures and on the perfect cell, with the atoms held. Those are the states that were stable in r²SCAN or might become so, and the hybrid hasn't tested any other charge. The valence-band top is the perfect cell's highest level, moved by r²SCAN's step from its k-point to the true top, and the gap of 4.2 eV is HSE06's by our DFT code.", "As the Fermi level rises through the gap, the defect's charge goes from 0 to −1. (0/−1) is shallow: no deeper state of its hole was found, and a hydrogen-like model with a calculated band mass of 0.95 free-electron masses binds it by roughly 0.085 eV. No positive state was found to be stable in the gap.", "Counting from the valence-band top, the study from r²SCAN's energies, in the same gap, has (0/−1) shallow, about 0.085 eV from the valence-band top by a hydrogen-like model.", "At a charge of −1, it has 6 O at 2.15 to 2.19 Å, where Mg had 6 O at 2.11 Å.", "In HSE06 some of the charge is in a band at a charge of 0, so that state is left out.", "These further numbers aren't settled. A state at a charge of 0 isn't counted, since some of the charge is in a band. If it is counted, then by HSE06's own states, at 0 and −1, (0/−1) lies 0.09 eV above the valence-band top. The energy of so spread a hole depends on the cell. At its one k-point, the perfect crystal's highest filled level lies 0.23 eV below the valence-band top, and the hole gains up to 0.14 eV by exchange with itself.", "A shallow level's depth isn't the hybrid's own, since the model takes its mass and permittivity from the study in r²SCAN. HSE06 often makes so wide a gap too narrow, by a few tenths of an eV or, in the widest, by over 2 eV, so levels may lie further from one edge or both than is given, and one just inside the true gap may be missed."]}, "run_times": {"this_property": ["Our DFT code, r²SCAN single point (8 atoms, 128 k-points): 4 s on 4 vCPUs (AMD EPYC).", "Our DFT code, HSE06 single point with band energies (8 atoms, 5×5×5 k-mesh, bands at 1 k-point): 11 s on 16 vCPUs (AMD EPYC).", "Our DFT code, r²SCAN single point with band energies (8 atoms, 256 k-points, bands at 4 k-points): 3 s on 4 vCPUs (Intel Xeon 6975P-C).", "Our DFT code, r²SCAN DFPT Γ-point phonons, permittivity and Born charges with their ground state (8 atoms, 128 k-points, further k-points of its own for the field's response): 25 s on 4 vCPUs (Intel Xeon 6975P-C).", "pydefect, finite-size charge corrections, 13 runs: 2 to 4 s each on 4 vCPUs, summing to 34 s.", "Its runs, timed or not, include those on the perfect crystal, and the semilocal search for the defect's structures."]}}